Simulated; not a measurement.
{"formula": "FeNi4Cu3", "space_group": "I4/mmm", "property": "plasma frequency and Fermi velocity", "method": {"name": "r²SCAN", "program": "The DFT code and BoltzTraP2 26.3.1", "known_error": "In our tests on 28 metals, its plasma frequencies missed the measured ones by 13% in the median and were mostly too high, most of all in the magnets Fe and FeSn, at 1.7 and 2.6 times the measured."}, "notes": ["BoltzTraP2 interpolated the bands from 4350 irreducible k-points. The sums over the Fermi surface are at 300 K, without spin–orbit coupling. The plasma frequency is Drude's, unscreened. All electrons are taken to have one mean free path λ, which isn't calculated. Correlations that make electrons heavier are left out.", "These are the figures of the magnetic order that is given, and can change much with that order.", "The remaining notes are on the crystal's structure and ground state.", "r²SCAN puts the magnetic metals Cr, Fe and Co too low in energy beside many of their compounds, so one that has been made can seem unstable, most of all where that element is among its competing phases.", "r²SCAN can give a metal moments that are too large, or that the real one lacks, and can choose the wrong order."], "caution": "The crystal's structure or ground state is in some doubt; see the notes after the results.", "structure": {"cell": {"a": 3.595, "c": 13.615}, "sites": [["Fe", "2a", 0, 0, 0], ["Ni", "8g", 0, 0.5, 0.1236], ["Cu", "2b", 0, 0, 0.5], ["Cu", "4e", 0, 0, 0.2506]], "relaxed_in": "r²SCAN", "starting_structure": "a calculated one from the Alexandria database"}, "values": {"plasma_frequency_eV": 5.51, "rms_fermi_velocity_1e5_m_per_s": 4.78, "resistivity_times_mean_free_path_1e-16_ohm_m2": 9.72, "lowest_plasma_frequency_eV": 5.44, "highest_plasma_frequency_eV": 5.67, "resistivity_times_mean_free_path_along_best_axis_1e-16_ohm_m2": 9.63, "resistivity_times_mean_free_path_along_worst_axis_1e-16_ohm_m2": 9.89, "spin_polarisation_of_current_percent": 61}, "ground_state": {"method": "r²SCAN", "program": "dft", "energy_above_hull_meV_per_atom": 81, "magnetic_order": "ferromagnetic", "kind_of_order_is_decided_in_this_method": false}, "notes_on_the_results": {"notes": ["The plasma frequency is 5.44 eV in the ab plane and 5.67 along c, with a root mean square of 5.51.", "The resistivity times λ is 9.63 × 10⁻¹⁶ Ω m² in the ab plane and 9.89 along c, with a harmonic mean of 9.72.", "The mean plasma frequency is 4.95 eV for the majority spin and 2.43 eV for the minority spin, which add in squares. In these sums the two spins have 0.15 and 0.41 states per eV and atom, with root-mean-square velocities of 8.21 and 2.47 × 10⁵ m/s. With one relaxation time, the current's spin polarisation is 61%, in favour of the majority spin.", "The remaining notes are on the crystal's structure and ground state.", "The magnetic order is undecided, since the lowest states are too close to rank with confidence."]}, "run_times": {"this_property": ["r²SCAN single point with band energies, 22 runs (8 atoms, 1,024 k-points, spin-polarised): from 14 s (bands at 87 k-points) to 31 s (bands at 435 k-points) on 16 vCPUs, summing to 8.8 min.", "BoltzTraP2, band interpolation and Boltzmann transport, 4 runs (8 atoms, 19 bands): from 38 s (525 irreducible k-points) to 55 s (1,470 irreducible k-points) on 4 vCPUs (AMD EPYC), summing to 2.9 min.", "BoltzTraP2, band interpolation and Boltzmann transport (8 atoms, 19 bands, 4,350 irreducible k-points): 2.6 min on 32 vCPUs (Intel Xeon).", "Together these used 3.9 vCPU-hours."]}}